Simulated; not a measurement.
{"what": "Modifying a surface, as before an etch: added HF, on a rearranged form of bare monoclinic ZrO₂(001)", "coverage": "6 HF molecules in the cell, which is 5.6 per nm², or 3/2 for each (1×1) cell of the unreconstructed face", "series": "The coverage changes, through 1, 3, 6, 9, 12 and 18 in the cell.", "method": "Plane-wave PAW DFT in our DFT code, with a smooth cutoff centred on 570 eV, a Γ-centred 2×2 mesh, a dipole correction, and Gaussian smearing of 0.02 eV, extrapolated to zero. Slabs and gases were relaxed in r²SCAN+rVV10. RPBE, rev-vdW-DF2 and HSE06 are single points on the r²SCAN+rVV10 structures and lattice, and of those only rev-vdW-DF2 has dispersion. The cell keeps the untreated lattice, so a modified layer can be strained. Energies have no zero-point, thermal or spin–orbit terms, and none is a barrier. Each slab's energy had a search for lower electronic states, spin-polarised ones included (a lighter one in HSE06). Each gas is the lowest of a few shapes, in each functional's own lowest spin, which needn't be the measured ground state.", "starting_surface": "Zr₃₂O₆₄, over 107.3 Å². The slab was cut from the bulk crystal, with 4 trilayers, of which the lowest is held. Its back is bare and relaxed. All that, and any count in its name, describes the surface as it was first made. A further search with nothing added, on learned potentials and then in DFT, found a rearranged form, which is the start here. Its energy against the first, in eV a cell, is -0.31 in r²SCAN+rVV10, -0.10 in RPBE and -0.19 in rev-vdW-DF2. Back bonds broken: 2 Zr–O. New ones: 2 Zr–O. A real surface needn't have this form.", "search": "Basin hopping with short anneals, on the learned potentials PET-MAD-XS and PET-MAD-S (1.6), which have no spin, tried 11,769 structures, with the added atoms on the surface, in its bonds and beneath it. From the lowest, 200 more were tried on another learned potential. The lowest from a search that began on the surface as it was first made was a start and a candidate too. The lowest structures on like materials and with other added elements were also tried here, first on a learned potential. The surface's own atoms could move, but none was added or lost. A structure didn't count if a molecule had come off (but for a hydride that hydrogen bonds hold), if two like added atoms had bonded, if one lay among the held atoms, or if it stood over 6 Å above the starting top. DFT calculated 22 of them and relaxed 19, with PET-MAD-S choosing the optimiser's steps. The lowest in this cell needn't be the real surface's form, nor one that it can reach.", "known_errors": "This surface's values haven't been checked against measurements. On elemental metals, r²SCAN+rVV10 overbound 14 measured adatoms by a mean 12% of their bonds (0.41 eV), and RPBE erred by 5%. Against nine measured enthalpies of reactions among main-group gases, the bare electronic energies were off by a mean 2% (0.16 eV) in r²SCAN+rVV10, 8% in RPBE, 5% in rev-vdW-DF2 and 2% in HSE06. Against four of tungsten's fluorides, which also lack spin–orbit coupling, r²SCAN+rVV10 overbound by a mean 7% (0.9 eV). Removal energies haven't been checked against measurements, and aren't etch rates. They can jump by several eV between coverages, with how well the hole heals. Of about 1,600 whose remaining atoms another calculation also reached, a fifth were over 10% lower with the rest in its lowest known form. RPBE's removal energies can be far below the others'. In one test each on Si, TiN and HfO₂, relaxing the slabs in RPBE at its own volume raised them by 1, 5 and 19% (up to 0.65 eV), which closed under a fifth of that difference. A second search, twice as hard and from another seed, ended over 0.05 eV a cell above or below the first in 3 of 78 plain overlayers, and in 33 of 76 rebuilt layers. Those 33 differed by a median 3% of the mean reaction energy (0.04 eV), and four by over 10%. On the same structures and one k-point, VASP differed from our DFT code by a mean 0.7% in both 173 reaction energies (0.01 eV) and 100 removal energies (0.03 eV). Lower structures can still have been missed. A rebuilt layer's shift of levels depends on the structure that its search ended in, which all the methods share. In 76 such layers a second search moved it by a mean 22% (0.24 eV) in r²SCAN+rVV10, and by up to 2 eV, with a change of sign. It moved 78 plain overlayers' shifts by a mean 4%, and seven of those by 0.05 to 0.5 eV.", "lowest_structure_in_r²SCAN+rVV10": "Back bonds broken in the cell: 2. Added atoms that lie beneath a neighbour, other than H on N, O or a halogen: 0. Still whole: 0 of the 6 HF. Formed, and still on the surface: 2 H₂O (2 bonded to an atom of the surface).", "reaction_energies_eV (negative is downhill)": [{"reaction": "HF(g) → HF(surface, split or whole)", "mean_from_the_starting_surface": {"r²SCAN+rVV10": -2.16, "RPBE": -1.37, "rev-vdW-DF2": -1.9, "HSE06": -1.82}, "methods_on_its_sign": "they agree", "mean_from_3_to_6_in_the_cell": {"r²SCAN+rVV10": -1.86, "RPBE": -1.13, "rev-vdW-DF2": -1.63, "HSE06": -1.55}}], "taking_off_an_atom": {"about": "The energy to take one atom of the surface into the gas, alone or with ligands from within 5 Å. PET-MAD-S ranked up to 12 unlike atoms that have enough within that reach, mostly with only their own and the nearest others, and DFT relaxed what the easiest of those left behind. That had no further search, so each value is an upper bound on its reaction's energy in this cell. A lone atom was taken from a modified site. Bonds and moves are net changes, since a like atom can drop into the hole. Only these products were tried.", "from_this_surface": [{"leaves_as": "ZrF₄(g)", "its_unpaired_electrons_in_r²SCAN+rVV10": 0, "energy_eV": {"r²SCAN+rVV10": 5.07, "RPBE": 2.31, "rev-vdW-DF2": 4.24, "HSE06": 3.85}, "methods_on_the_sign": "they agree", "bonds_cut": {"Zr–O": 5, "Zr–F": 6}, "net_bonds_gained_by_the_rest": {"Zr–O": 3}, "its_ligands": "It had 2 of its 4 ligands, and took 2 from other atoms.", "atoms_tried": 4, "largest_move_of_the_rest_Å": 4.6}, {"leaves_as": "H₂O(g)", "its_unpaired_electrons_in_r²SCAN+rVV10": 0, "energy_eV": {"r²SCAN+rVV10": 1.3, "RPBE": 0.59, "rev-vdW-DF2": 1.15, "HSE06": 0.97}, "methods_on_the_sign": "they agree", "bonds_cut": {"Zr–O": 1}, "its_ligands": "It had 2 of its 2 ligands already.", "atoms_tried": 8, "largest_move_of_the_rest_Å": 0.14}]}, "the_modified_layer": {"about": "All in r²SCAN+rVV10, as means over each group. For the surface's own atoms, two numbers are the values before and after the modification. Bonds are judged by distance. A back bond joins two of the starting surface's atoms, other than H and terminal groups, and counts as broken once it's 25% longer or another atom has gone into it. ICOHP (more negative for a stronger covalent bond, and not a bond energy) and the bond order ICOBI come from our DFT code's own, still provisional projection, and compare only between bonds of the same elements. Bader's charges are left out where their basins are in doubt. Löwdin's depend on the projection, and show only trends.", "added_atoms": [{"atoms": "6 F, bonded to 2 Zr", "height_over_those_Å": 1.01, "Bader_charge_e": -0.77, "Löwdin_charge_e": -0.49, "F–Zr": {"length_Å": 2.152, "range_Å": [2.12, 2.19], "ICOHP_eV": -3.49, "ICOBI": 0.38}}, {"atoms": "6 H, bonded to 1 O", "height_over_those_Å": 0.19, "Bader_charge_e": 0.63, "Löwdin_charge_e": 0.42, "H–O": {"length_Å": 0.976, "ICOHP_eV": -9.19, "ICOBI": 0.75}}], "lowest_and_highest_added_atom_over_the_starting_top_Å": [-0.58, 1.39], "mean_distance_to_the_nearest_like_added_atom_Å": {"H": 2.35, "F": 3.43}, "the_surface's_atoms": [{"atoms": "2 O, bonded to 1 H of the added atoms", "rise_Å": -0.12, "Bader_charge_e": [-1.26, -1.31], "change_of_Löwdin_charge_e": -0.06, "back_bonds_an_atom": {"before": 2.0, "kept": 2.0}, "kept_back_bonds": {"to": "Zr", "length_Å": [1.97, 2.181], "ICOHP_eV": [-6.71, -3.89], "ICOBI": [0.944, 0.501]}}, {"atoms": "2 O, bonded to 2 H of the added atoms", "rise_Å": 1.19, "Bader_charge_e": [-1.27, -1.21], "change_of_Löwdin_charge_e": 0.06, "back_bonds_an_atom": {"before": 2.0, "kept": 1.0, "broken": 1.0}, "kept_back_bonds": {"to": "Zr", "length_Å": [2.018, 2.301], "ICOHP_eV": [-5.93, -2.82], "ICOBI": [0.845, 0.34]}}, {"atoms": "4 Zr, bonded to 1 F of the added atoms", "rise_Å": -0.01, "Bader_charge_e": [2.6, 2.68], "change_of_Löwdin_charge_e": 0.08, "back_bonds_an_atom": {"before": 5.5, "kept": 5.5}, "kept_back_bonds": {"to": "O", "length_Å": [2.108, 2.13], "ICOHP_eV": [-4.9, -4.43], "ICOBI": [0.664, 0.591]}}, {"atoms": "4 Zr, bonded to 2 F of the added atoms", "rise_Å": 0.04, "Bader_charge_e": [2.62, 2.72], "change_of_Löwdin_charge_e": 0.09, "back_bonds_an_atom": {"before": 5.5, "kept": 5.0, "broken": 0.5}, "kept_back_bonds": {"to": "O", "length_Å": [2.112, 2.152], "ICOHP_eV": [-4.58, -4.23], "ICOBI": [0.624, 0.563]}}], "broken_back_bonds_in_the_cell": 2}, "levels_eV": {"about": "The edges are the highest filled and lowest empty levels on the mesh, from the vacuum over the top face. The whole slab's are often states of its untreated back, so the upper half's take only levels with a third or more of their weight above about the starting slab's middle, and can jump by 1 eV or more as a level crosses that share. They are a thin slab's, which may be surface states, and aren't the bulk's ionisation energy or electron affinity.", "edges": {"r²SCAN+rVV10": {"before": {"whole_slab": [-7.68, -3.7], "upper_half": [-8.02, -3.51]}, "after": {"whole_slab": [-7.04, -3.05], "upper_half": [-7.51, -2.85]}}, "HSE06": {"before": {"whole_slab": [-8.43, -3.37], "upper_half": [-8.76, -3.16]}, "after": {"whole_slab": [-7.79, -2.72], "upper_half": [-8.27, -2.48]}}}, "rise_of_the_vacuum_level_over_the_held_atoms'_potential": {"r²SCAN+rVV10": -0.65, "RPBE": -0.61, "rev-vdW-DF2": -0.64, "HSE06": -0.66}}, "other_structures": {"others_that_r²SCAN+rVV10_relaxed_to_within_0.01_to_0.2_eV_a_cell": 9, "some_with_other_sites_or_bonds (which needn't be the next lowest)": [{"r²SCAN+rVV10_energy_above_this_one_eV_a_cell": 0.17, "added_atoms": "6 H bonded to 1 O; 4 F bonded to 2 Zr; 2 F bonded to 1 Zr. Broken bonds of the surface's own: 0."}]}, "structure": {"about": "Relaxed in r²SCAN+rVV10, in Cartesian Å, and without its 56 deepest atoms.", "cell": [[10.255, 0.0, 0.0], [0.0, 10.464, 0.0], [0.0, 0.0, 29.0]], "added": ["H 9.78 1.71 13.47", "H 4.65 1.71 13.47", "H 5.90 0.91 12.93", "H 0.77 0.91 12.93", "F 2.85 9.15 12.25", "F 7.98 9.15 12.25", "F 8.14 3.86 12.21", "F 3.01 3.86 12.21", "H 6.29 5.00 12.15", "H 1.17 5.00 12.15", "F 0.39 9.43 11.50", "F 5.52 9.43 11.50"], "others": ["O 4.93 0.86 13.11", "O 10.06 0.86 13.11", "O 2.35 1.33 12.00", "O 7.48 1.33 12.00", "O 2.53 6.51 11.96", "O 7.66 6.51 11.96", "O 0.52 4.39 11.74", "O 5.65 4.39 11.74", "Zr 8.93 0.28 11.19", "Zr 3.80 0.28 11.19", "Zr 3.88 5.44 11.04", "Zr 9.00 5.44 11.04", "Zr 1.79 7.99 10.81", "Zr 6.92 7.99 10.81", "Zr 1.71 2.81 10.80", "Zr 6.84 2.81 10.80", "O 5.11 1.73 10.46", "O 10.23 1.73 10.46", "O 5.19 6.89 10.46", "O 0.06 6.89 10.46", "O 3.27 9.23 9.78", "O 8.39 9.23 9.78", "O 8.34 3.99 9.72", "O 3.21 3.99 9.72", "O 2.80 1.32 9.44", "O 7.92 1.32 9.44", "O 2.84 6.56 9.40", "O 7.96 6.56 9.40", "O 0.84 3.64 8.96", "O 5.97 3.64 8.96", "O 0.92 8.81 8.95", "O 6.05 8.81 8.95", "Zr 4.42 7.66 8.51", "Zr 9.55 7.66 8.51", "Zr 4.39 2.40 8.51", "Zr 9.51 2.40 8.51", "Zr 2.13 10.22 8.13", "Zr 7.26 10.22 8.13", "Zr 2.11 5.00 8.09", "Zr 7.23 5.00 8.09"]}, "beyond_DFT": {"method": "The RPA is exact exchange and the random-phase approximation's correlation on PBEsol's orbitals, in our DFT code, as single points without spin on the r²SCAN+rVV10 structures, and rSE adds renormalised single excitations. The slabs have one shifted k-point, or 2×2 where that needed a large correction, and 10 Å or more of vacuum, and the response a cutoff of 200 eV, with our DFT code's own corrections for the mesh and that cutoff. A 2×2 mesh moved three such energies by at most 2%, and six with large corrections by 1 to 22% (about 0.02 eV at most). 400 eV moved three on Si(100) by about 1%. These values haven't been checked against measurements.", "k_mesh": "1×1", "reaction": "HF(g) → HF(surface, split or whole)", "mean_from_the_starting_surface_eV": {"RPA": -1.92, "RPA+rSE": -2.16}, "doubts": ["rSE may overbind on a metal with an empty d shell: against 13 measured adsorptions on TiO₂ it did so by a mean 29% (0.23 eV), where the plain RPA erred by 8%."]}, "run_times": ["r²SCAN+rVV10 relaxation of the starting surface in our DFT code, with other functionals' single points, 2 runs (96 atoms): 742 to 1,550 s each on 16 vCPUs (Intel Xeon).", "r²SCAN+rVV10 relaxations of a gas in our DFT code, with other functionals' single points, 3 runs (2 to 5 atoms): 324 to 1,851 s each on 8 vCPUs (AMD EPYC, Intel Xeon).", "relaxations with the treatment undone, on the learned potential PET-MAD-S (1.6): 43 s on 16 vCPUs (AMD EPYC).", "HSE06 single points in our DFT code, from r²SCAN+rVV10's states (96 atoms): 938 s on 32 vCPUs (Intel Xeon).", "basin hopping on the learned potentials PET-MAD-XS and PET-MAD-S (1.6), 3 runs (108 atoms): 2,641 to 3,431 s each on 16 vCPUs (AMD EPYC).", "random changes to structures, with no calculation: 6 s on 4 vCPUs (Intel Xeon).", "relaxations with a learned potential, and not DFT, 4 runs (108 atoms): 1 to 33 s each on one shared H100.", "r²SCAN+rVV10 relaxations of a coverage's candidates in our DFT code, with other functionals' single points (108 atoms): 3,435 s on 16 vCPUs (Intel Xeon).", "r²SCAN+rVV10 relaxations of the surfaces that products leave behind, in our DFT code, with other functionals' single points (105 atoms): 1,406 s on 16 vCPUs (Intel Xeon).", "HSE06 single points in our DFT code, from r²SCAN+rVV10's states (108 atoms): 96 s on one H100.", "the RPA on PBEsol's orbitals, in our DFT code, 2 runs (96 to 108 atoms): 41 to 44 s each on one H100.", "the RPA on PBEsol's orbitals, in our DFT code (2 atoms): 10 s on one H200."]}